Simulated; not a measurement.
{"formula": "K3Mg2NiF9", "space_group": "P-3m1", "property": "band gap", "method": {"name": "HSE06, without phonons or spin–orbit coupling", "program": "dft", "known_error": "In our tests on 44 magnetic insulators of 3d metals, HSE06 missed the measured gap, mostly an edge of absorption, by 0.7 eV on average, and was usually too wide."}, "notes": ["Whether the gap is direct is judged in the zone of the magnetic cell, which is twice as large as the crystal's primitive cell and folds its bands.", "Excitations within a partly filled d shell can absorb light far below this gap.", "The remaining notes are on the crystal's structure and ground state.", "r²SCAN+U can choose the wrong magnetic order, or give one to a crystal that really has none."], "caution": "The crystal's structure or ground state is in some doubt; see the notes after the results.", "structure": {"cell": {"a": 5.643, "c": 6.913}, "sites": [["K", "1a", 0, 0, 0], ["K", "2d", "1/3", "2/3", 0.3365], ["Mg", "2d", "1/3", "2/3", 0.8361], ["Ni", "1b", 0, 0, 0.5], ["F", "3e", 0.5, 0, 0], ["F", "6i", 0.1679, 0.8321, 0.6685]], "relaxed_in": "r²SCAN+U (U = 2.4 eV on Ni)", "starting_structure": "a calculated one from the Alexandria database"}, "values": {"band_gap_eV": 6.61, "gap_type": "direct", "least_direct_gap_eV": 6.61, "sizes_of_the_largest_moments_within_atomic_spheres_μB": {"Ni": 1.77}}, "ground_state": {"method": "r²SCAN+U", "program": "dft", "energy_above_hull_meV_per_atom": 2, "band_gap_eV": 5.5, "magnetic_order": "antiferromagnetic", "kind_of_order_is_decided_in_this_method": false}, "notes_on_the_results": {"notes": ["The remaining notes are on the crystal's structure and ground state.", "The magnetic order is undecided, since the lowest states are too close to rank with confidence.", "The gap depends on the order: in r²SCAN+U and on the same k-points, another state, with a net moment of 2.0 μB per formula unit, has a gap that is 0.06 eV narrower."]}, "run_times": {"this_property": ["HSE06 single point with band energies (30 atoms, 24 k-points, bands at 5 k-points, spin-polarised): 3.0 min on 16 vCPUs (Intel Xeon)."]}}